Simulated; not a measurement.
{"formula": "KNa2VF6", "space_group": "P2_1/c", "property": "magnetic ground state among collinear orders", "method": {"name": "r²SCAN+U (U = 1 eV on V)", "program": "dft", "known_error": "On oxides and halides with a U in our tests, it told rightly whether a magnet has a net moment or is an antiferromagnet in 158 of 184, missed measured ordered moments by 0.3 μB on average, and gave an order to 10 of 11 that really have none. Its competing phases and elements may have used any of our builds. Put on one zero, their energies agreed within 0.13 meV per atom in nine of ten, but about one magnetic run in fifty ended in another state."}, "notes": ["The moments are spins alone, and a site's is that within a sphere whose radius is about 0.4 of its atom's shortest bond.", "In our tests on five chlorides and bromides, the gap in r²SCAN with a U was up to 1.5 eV too narrow. We have tested no fluoride, whose gap may be several eV too narrow."], "caution": "Some of these results are doubtful; see the notes after them.", "structure": {"cell": {"a": 5.654, "b": 6.085, "c": 9.945, "beta": 123.82}, "sites": [["K", "2a", 0, 0, 0], ["Na", "4e", 0.2162, 0.0271, 0.7158], ["V", "2d", 0.5, 0, 0.5], ["F", "4e", 0.1798, 0.1448, 0.4795], ["F", "4e", 0.2374, 0.7585, 0.3737], ["F", "4e", 0.43, 0.1393, 0.3028]], "relaxed_in": "r²SCAN+U (U = 1 eV on V)", "starting_structure": "a calculated one from the Alexandria database"}, "values": {"magnetic_order": "ferromagnetic", "kind_of_order_is_decided_in_this_method": false, "net_moment_μB_per_formula_unit": 2.0, "magnetisation_T": 0.16, "site_moments_μB": {"V": 1.53}}, "ground_state": {"method": "r²SCAN+U", "program": "dft", "energy_above_hull_meV_per_atom": 44}, "notes_on_the_results": {"notes": ["The lowest orders that were compared lie within 1 meV per magnetic atom of each other, so in this method the crystal would order only below about 10 K, if at all, unless other pairs of spins couple more strongly.", "The magnetic order is undecided, since the lowest states are too close to rank with confidence. One of them has opposed spins and no net moment, and the values are for another.", "This is the lowest state found from nine collinear starts. The gap depends on the order: in r²SCAN+U and on the same k-points, another state, with opposed spins and no net moment, has a gap that is 0.06 eV wider.", "The electrons with a U may settle in several states, and this is the lowest that a search found in this cell."]}}